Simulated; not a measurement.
{"material": "AlN with Hf on 6.25% of the cation sites and compensating vacancies on 2.08% of the cation sites, as a (0001) film at +1% biaxial strain", "wanted": "its permittivity, stiffness and piezoelectric constants", "series": ["AlN with 3 Hf on cation sites and 1 cation vacancy, in a cell of 48 formula units, as a film: the strain changes", "AlN with 3 X on cation sites and 1 cation vacancy, in a cell of 48 formula units, as a film at +1% strain: the element X changes"], "method": "Plane-wave PAW DFT in our DFT code, at 0 K, in a neutral periodic cell of 48 formula units, Al44Hf3N48, with a smooth cutoff centred at 570 eV (510 in HSE06). Structures were searched with the learned potential PET-MAD, and relaxed on the forces of r²SCAN+rVV10. The cations are in one fixed quasi-random arrangement. Vacancies and guest anions are on the lowest sites that a search of the stress-free phase found. The film is a bulk cell with no surfaces, whose plane is held at this strain from the same composition's stress-free wurtzite phase (positive is tensile). Its height is free. Values in r²SCAN, PBEsol and LDA are each relaxed again in that functional, on its own lattice. Gaps are between the last filled and the first empty level on four k-points that include Γ, after a search for lower electronic states, and HSE06's are on the r²SCAN+rVV10 structures. Optical permittivities and Born charges are by perturbation theory, on k-points that our DFT code refines. The ions' harmonic response, the stiffness and the Berry phases are by finite differences on the k-point (¼, ¼, ¼).", "definitions": "Permittivities are relative and at fixed strain, stiffnesses are at fixed field, and piezoelectric constants are the proper ones. All are those of one domain, with no part from moving walls, hopping defects or a change of phase. Axis 3 is c, from a cation to the anion that it bonds along c, and the tensors are averaged about it. d33f = e33/C33 and e31f = e31 − e33·C13/C33 are a clamped film's, kt² = e33²/(e33² + ε₀·ε33·C33), and the sound speed is the longitudinal one at open circuit. Stiffnesses are the slopes of the stress in the strained state, and C13 is that of σ3. The effective polar frequency is that at which one vibration with all the Born charges' strength would give the ions' part of the permittivity. The shifts are means along axis 3, for a field or a strain along it, and linearity is tested only there. Coordinations are Hoppe's effective ones.", "known_errors": ["Mean errors of r²SCAN+rVV10 against measurements at room temperature, with marks that were set beforehand: undoped wurtzites' stiffness, 5% on 15 values (mark 10%); undoped wurtzites' piezoelectric constants, 17% on 6 values (mark 20%); undoped wurtzites' static permittivity, 8% on 5 values (mark 15%); AlScN's stiffness, 5% on 14 values (mark 10%) and 8% on 6 changes with doping (mark 50%); AlScN's piezoelectric constants e, 10% on 11 values (mark 20%) and 22% on 2 changes with doping (mark 50%); AlScN's piezoelectric constants d, 13% on 7 values (mark 30%); d33 in wurtzite alloys other than AlScN, 57% on 4 values (mark 30%), which misses; their gain in d33, 37% on 6 changes with doping (mark 50%); AlN alloys' coupling, 36% on 7 values (mark 30%) and 65% on 2 changes with doping (mark 50%), which misses; AlN alloys' sound speed, 6% on 5 values (mark 7%) and 20% on 3 changes with doping (mark 50%); AlN alloys' static permittivity, 19% on 8 values (mark 20%); wurtzites' optical permittivity, 12% on 11 values (mark 10%) and 37% on 5 changes with doping (mark 50%), which misses.", "For AlN and its alloys alone, the sizes were off by these amounts: static permittivity −35 to +15% (9 values); constants e −13 to +24% (14 values); constants d −22 to +28% (9 values); coupling −4 to +94% (7 values); stiffness −16 to +14% (19 values); optical permittivity −6 to −3% (3 values).", "Most alloys' measured values are films' or resonators', and laboratories differ by up to about half, so that error may not all be the method's. Strained films, GaN's piezoelectric constants and hosts other than AlN, GaN and ZnO weren't checked against measurements.", "Against denser k-meshes, in three alloys, the semilocal permittivities, stiffnesses and e33 moved by 0.2% at most, and the shears' e by under 2%.", "In 8 polar cells VASP, along our DFT code's patterns of shifts, differed on average by 12.6% in the ions' part of ε33, 1.2% in e33 and 0.3% in C33.", "In 12 nitride alloys, the standard deviation between two or three quasi-random arrangements was 0 to 8% in e33, 1 to 12% in d33f and 0 to 5% in ε33."], "phases": {"wurtzite": {"static_permittivity_33": {"r²SCAN+rVV10": 10.29, "r²SCAN": 10.27, "PBEsol": 11.07, "LDA": 10.82}, "static_permittivity_11": {"r²SCAN+rVV10": 8.39, "r²SCAN": 8.42, "PBEsol": 8.93, "LDA": 8.73}, "optical_permittivity_33": {"r²SCAN+rVV10": 4.61, "r²SCAN": 4.58, "PBEsol": 5.03, "LDA": 4.94}, "optical_permittivity_11": {"r²SCAN+rVV10": 4.42, "r²SCAN": 4.4, "PBEsol": 4.8, "LDA": 4.71}, "e33_C_per_m2": {"r²SCAN+rVV10": 1.95, "r²SCAN": 1.88, "PBEsol": 2.07, "LDA": 2.15}, "e31_C_per_m2": {"r²SCAN+rVV10": -0.52, "r²SCAN": -0.5, "PBEsol": -0.56, "LDA": -0.59}, "e15_C_per_m2": {"r²SCAN+rVV10": -0.25, "r²SCAN": -0.24, "PBEsol": -0.28, "LDA": -0.29}, "d33f_pm_per_V": {"r²SCAN+rVV10": 6.57, "r²SCAN": 6.29, "PBEsol": 7.72, "LDA": 7.7}, "e31f_C_per_m2": {"r²SCAN+rVV10": -1.24, "r²SCAN": -1.17, "PBEsol": -1.39, "LDA": -1.46}, "thickness_coupling_kt2_percent": {"r²SCAN+rVV10": 12.4, "r²SCAN": 11.5, "PBEsol": 14.0, "LDA": 14.7}, "C33_GPa": {"r²SCAN+rVV10": 297, "r²SCAN": 299, "PBEsol": 268, "LDA": 279}, "C11_GPa": {"r²SCAN+rVV10": 354, "r²SCAN": 353, "PBEsol": 329, "LDA": 344}, "C12_GPa": {"r²SCAN+rVV10": 126, "r²SCAN": 123, "PBEsol": 123, "LDA": 130}, "C13_GPa": {"r²SCAN+rVV10": 109, "r²SCAN": 107, "PBEsol": 108, "LDA": 114}, "C44_GPa": {"r²SCAN+rVV10": 116, "r²SCAN": 116, "PBEsol": 106, "LDA": 110}, "sound_speed_along_c_km_per_s": {"r²SCAN+rVV10": 9.4, "r²SCAN": 9.41, "PBEsol": 9.04, "LDA": 9.15}, "gap_eV": {"r²SCAN+rVV10": 3.13, "r²SCAN": 3.13, "PBEsol": 2.5, "LDA": 2.72, "HSE06": 3.86}, "lattice_constants_A": {"r²SCAN+rVV10": [3.17, 4.96], "r²SCAN": [3.174, 4.969], "PBEsol": [3.179, 4.963], "LDA": [3.154, 4.923]}, "what_explains_them_in_r²SCAN+rVV10": {"c_over_a": 1.565, "mean_u": 0.3886, "least_and_most_buckling_of_a_column_A": [0.09, 0.61], "volume_per_cation_site_A3": 21.58, "density_g_per_cm3": 3.839, "by_element": {"Al": {"coordination": 4.0, "bond_A": 1.901, "bader_charge_e": 2.5, "born_charge_11_33_e": [2.56, 2.72], "shift_against_N_pm_per_MV_per_cm": 0.23, "shift_against_N_pm_per_percent_of_strain": 1.05}, "Hf": {"coordination": 4.2, "bond_A": 2.055, "bader_charge_e": 2.35, "born_charge_11_33_e": [3.46, 4.05], "shift_against_N_pm_per_MV_per_cm": 0.38, "shift_against_N_pm_per_percent_of_strain": 2.17}, "N": {"coordination": 3.9, "bond_A": 1.907, "bader_charge_e": -2.44, "born_charge_11_33_e": [-2.57, -2.75]}}, "mean_stress_in_the_plane_GPa": 4.2, "vacancies'_and_guest_anions'_sites": [{"what": "cation vacancy", "bonded_sites": ["N", "N", "N", "N"], "nearest_dopant_A": 3.2}], "effective_polar_frequency_11_33_per_cm": [636, 568], "ions'_part_of_the_permittivity_33": {"linear": 5.68, "between fields of ±1 MV/cm": 5.68}, "with_the_ions_clamped": {"e33_C_per_m2": -0.4, "C33_GPa": 436}, "ions'_part_of_e33_C_per_m2": {"linear": 2.35, "between strains of ±0.5%": 2.35}}}}, "changes": {"from": "AlN with Hf on 6.25% of the cation sites and compensating vacancies on 2.08% of the cation sites, as a (0001) film at 0% biaxial strain", "the wurtzite phase's static permittivity along c": {"r²SCAN+rVV10": 0.27, "r²SCAN": 0.25, "PBEsol": 0.32, "LDA": 0.33, "methods_agree_on_the_sign": "yes"}, "the wurtzite phase's e33, in C/m²": {"r²SCAN+rVV10": 0.24, "r²SCAN": 0.23, "PBEsol": 0.27, "LDA": 0.28, "methods_agree_on_the_sign": "yes"}, "the wurtzite phase's d33 with its plane clamped, in pm/V": {"r²SCAN+rVV10": 1.35, "r²SCAN": 1.28, "PBEsol": 1.67, "LDA": 1.67, "methods_agree_on_the_sign": "yes"}, "the wurtzite phase's thickness coupling kt², in %": {"r²SCAN+rVV10": 3.3, "r²SCAN": 3.0, "PBEsol": 3.7, "LDA": 3.9, "methods_agree_on_the_sign": "yes"}, "the wurtzite phase's C33, in GPa": {"r²SCAN+rVV10": -30, "r²SCAN": -29, "PBEsol": -30, "LDA": -32, "methods_agree_on_the_sign": "yes"}}, "r²SCAN+rVV10_structure_of_the_wurtzite_phase": {"cell_A": [[9.509, 0.0, 0.0], [0.0, 10.981, 0.0], [0.0, 0.0, 9.92]], "fractional_positions": {"Al": "0.9995 0.0012 0.9999; 0.1658 0.2518 0.0009; 0.0021 0.1668 0.2512; 0.1650 0.4182 0.2501; 0.9953 0.9996 0.5035; 0.1640 0.2552 0.5019; 0.0022 0.1671 0.7512; 0.1624 0.4202 0.7511; 0.9996 0.5009 0.9996; 0.1651 0.7482 0.9992; 0.0036 0.6668 0.2515; 0.1619 0.9141 0.2453; 0.9982 0.5000 0.5012; 0.1612 0.7450 0.5041; 0.9943 0.6681 0.7490; 0.1612 0.9142 0.7545; 0.3327 0.9996 0.0019; 0.5015 0.2477 0.0043; 0.3307 0.1703 0.2468; 0.4979 0.4121 0.2544; 0.5036 0.2503 0.4981; 0.3302 0.1668 0.7560; 0.3316 0.5021 0.0040; 0.4976 0.7499 0.9929; 0.3281 0.6692 0.2514; 0.5010 0.9200 0.2457; 0.3279 0.5043 0.4953; 0.5034 0.7453 0.5089; 0.3287 0.6742 0.7486; 0.5031 0.9135 0.7534; 0.6685 0.9999 0.9993; 0.8352 0.2489 0.0002; 0.6690 0.1655 0.2505; 0.8379 0.4099 0.2514; 0.6726 0.9991 0.5017; 0.8350 0.2496 0.5023; 0.6708 0.1628 0.7505; 0.8380 0.4150 0.7503; 0.6709 0.4968 0.0003; 0.8355 0.7514 0.9920; 0.8379 0.9215 0.2510; 0.6733 0.5012 0.5007; 0.8331 0.7500 0.5089; 0.8347 0.9144 0.7493", "Hf": "0.3336 0.9971 0.4970; 0.5004 0.4200 0.7423; 0.6674 0.6676 0.2265", "N": "0.0020 0.0035 0.1917; 0.1658 0.2526 0.1926; 0.0022 0.1663 0.4438; 0.1642 0.4182 0.4411; 0.0025 0.0039 0.6943; 0.1685 0.2531 0.6944; 0.0020 0.1674 0.9431; 0.1677 0.4176 0.9438; 0.9990 0.5002 0.1918; 0.1656 0.7492 0.1908; 0.9982 0.6636 0.4418; 0.1544 0.9098 0.4387; 0.9998 0.4995 0.6928; 0.1618 0.7513 0.6944; 0.0005 0.6652 0.9421; 0.1663 0.9163 0.9466; 0.3305 0.0023 0.1993; 0.4999 0.2472 0.1957; 0.3322 0.1770 0.4395; 0.4985 0.4180 0.4490; 0.3292 0.0025 0.7023; 0.4992 0.2368 0.6900; 0.3333 0.1675 0.9475; 0.4998 0.4157 0.9508; 0.3343 0.5005 0.1961; 0.4825 0.7591 0.1889; 0.3312 0.6688 0.4409; 0.5133 0.9122 0.4369; 0.3186 0.5092 0.6861; 0.4770 0.7619 0.6888; 0.3313 0.6654 0.9421; 0.5001 0.9189 0.9455; 0.6684 0.0003 0.1913; 0.8359 0.2459 0.1925; 0.6682 0.1662 0.4428; 0.8366 0.4135 0.4410; 0.6674 0.9994 0.6930; 0.8366 0.2467 0.6940; 0.6671 0.1672 0.9433; 0.8358 0.4144 0.9432; 0.6678 0.4809 0.1949; 0.8509 0.7602 0.1899; 0.6681 0.6656 0.4419; 0.8341 0.9180 0.4414; 0.6791 0.4846 0.6845; 0.8500 0.7603 0.6903; 0.6668 0.6650 0.9937; 0.8341 0.9193 0.9423"}}, "run_times": ["one phase's search with PET-MAD, and its r²SCAN+rVV10 relaxations in our DFT code (95 atoms): 683 s on 4 vCPUs (AMD EPYC).", "one phase's search with PET-MAD, and its r²SCAN+rVV10 relaxations in our DFT code (95 atoms): 652 s on 8 vCPUs (AMD EPYC).", "one phase's r²SCAN+rVV10 relaxations in our DFT code as a clamped film, with starts and steps from PET-MAD (95 atoms): 135 s on 8 vCPUs (Intel Xeon).", "r²SCAN+rVV10 relaxations and responses to fields and strains, for 1 phase, in our DFT code (95 atoms): 610 s on 16 vCPUs (AMD EPYC).", "the phases relaxed again in r²SCAN, in our DFT code, with steps from PET-MAD (95 atoms): 170 s on 8 vCPUs (Intel Xeon).", "r²SCAN relaxations and responses to fields and strains, for 1 phase, in our DFT code (95 atoms): 1,492 s on 16 vCPUs (Intel Xeon).", "the phases relaxed again in PBEsol, in our DFT code, with steps from PET-MAD (95 atoms): 119 s on 8 vCPUs (Intel Xeon).", "PBEsol relaxations and responses to fields and strains, for 1 phase, in our DFT code (95 atoms): 408 s on 16 vCPUs (Intel Xeon).", "the phases relaxed again in LDA, in our DFT code, with steps from PET-MAD (95 atoms): 125 s on 8 vCPUs (Intel Xeon).", "LDA relaxations and responses to fields and strains, for 1 phase, in our DFT code (95 atoms): 503 s on 16 vCPUs (AMD EPYC 9755).", "HSE06 single points in our DFT code, with a search for lower electronic states (95 atoms): 11 s on one H100."]}